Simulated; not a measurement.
{"formula": "Mg2AgAu5", "space_group": "Pbam", "property": "Bader charges", "method": {"name": "r²SCAN, with Bader's analysis of the density", "program": "our DFT code", "known_error": "In our tests on over 100 crystals, our DFT code's and VASP's mean charges of an element differed by 0.01 e in the median, and by about 0.3 e at most, in perchlorates, where our DFT code's match a calculation with all the electrons."}, "notes": ["A Bader charge is not an oxidation state: in a salt it's usually smaller, and in an alloy it also counts how the atoms share the space.", "Our own script averages the atoms' charges, and gives any maximum of the density on a bond between two like atoms of a non-metal or metalloid to those atoms.", "Electrons between the atoms, as in an electride, count as an atom's unless the density has a maximum there.", "The values leave out spin–orbit coupling."], "values": {"mean_charges_e": {"Mg": 1.64, "Ag": -0.06, "Au": -0.64}, "mean_basin_volumes_Å3": {"Mg": 5.7, "Ag": 17.7, "Au": 21.9}}, "structure": {"cell": {"a": 5.767, "b": 11.565, "c": 4.152}, "sites": [["Mg", "4g", 0.2379, 0.3709, 0], ["Ag", "2b", 0, 0, 0.5], ["Au", "2d", 0, 0.5, 0.5], ["Au", "4g", 0.2388, 0.1208, 0], ["Au", "4h", 0.0084, 0.7507, 0.5]], "relaxed_in": "r²SCAN", "starting_structure": "a calculated one from the Alexandria database"}, "ground_state": {"method": "r²SCAN", "program": "our DFT code", "energy_above_hull_meV_per_atom": 16, "magnetic_order": "none"}, "run_times": {"this_property": ["Our DFT code, r²SCAN single point with Bader charges (16 atoms, 288 k-points): 20 s on 16 vCPUs (AMD EPYC)."]}}